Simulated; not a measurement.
{"formula": "In7GaP8", "space_group": "F-43m", "property": "point defect", "of": {"defect": "interstitial P"}, "method": {"name": "HSE06 supercell at one k-point, with the atoms held where r²SCAN+rVV10 left them after a search in PBEsol, and corrected for its size", "program": "VASP 6.6.1, with our DFT code for the band gap and the permittivities, and pydefect 0.10.1 for the correction", "known_error": "This sort of defect wasn't checked systematically, but donors' levels deeper than 0.1 eV were 0.3 eV from measured ones on average, and anion vacancies' 0.5 eV."}, "notes": ["Charges from +1 to −3 were calculated, in a supercell of 64 atoms whose images lie 11.7 Å apart. There, at one mean-value k-point, away from Γ, VASP relaxed 17 defect structures with PBEsol, and then, with r²SCAN+rVV10, the best at each charge that the defect held. A relaxation stops, often at its first step in the second functional, once it is predicted to gain under 4 meV more in the first or 8 meV in the second, and that gain is counted. One that runs out of steps may have up to 50 meV left. The size correction (after Kumagai and Oba) uses a static permittivity of 12.5.", "Each charge's spin was chosen in PBEsol, at a k-point that splits degenerate levels, so a higher one may be the true one. Only its likeliest places were calculated, so a lower one may have been missed. Only the nearest neighbours are listed, so longer bonds may be left out."], "caution": "Some of these results are doubtful; see the notes after them.", "values": {"host_band_gap_eV": 1.41, "stable_charges": [1, 0, -1], "transition_levels": [{"charges": "+1/0", "above_valence_band_eV": 0.84, "below_conduction_band_eV": 0.57}, {"charges": "0/-1", "above_valence_band_eV": 1.35, "below_conduction_band_eV": 0.06}]}, "structure": {"cell": {"a": 11.661}, "sites": [["In", "4a", 0, 0, 0], ["In", "24g", 0.0004, 0.25, 0.25], ["Ga", "4b", 0.5, 0.5, 0.5], ["P", "16e", 0.3804, 0.3804, 0.3804], ["P", "16e", 0.875, 0.875, 0.875]], "relaxed_in": "r²SCAN+rVV10", "starting_structure": "an ordered model of a disordered alloy, made by putting other elements into a structure from the Materials Project or the Crystallography Open Database and relaxing it with the learned potential PET-OMat"}, "ground_state": {"method": "r²SCAN+rVV10", "program": "our DFT code", "energy_above_hull_meV_per_atom": 14, "magnetic_order": "none"}, "notes_on_the_results": {"notes": ["VASP then ran HSE06 on four of the defect's structures and on the perfect cell, with the atoms held. Those are the states that were stable in r²SCAN or might become so, and the hybrid hasn't tested any other charge. The valence-band top is the perfect cell's highest level, moved by r²SCAN's step from its k-point to the true top, and the gap of 1.4 eV is HSE06's by our DFT code.", "As the Fermi level rises through the gap, the defect's charge goes from +1 to 0, then −1. (+1/0) lies 0.84 eV above the valence-band top and 0.57 eV below the conduction-band bottom. (0/−1) lies 1.35 eV above the valence-band top and 0.06 eV below the conduction-band bottom.", "Counting from the valence-band top, the study from r²SCAN+rVV10's energies, in the same gap, has (+1/0) at 0.74 eV; (0/−1) at 1.29 eV.", "At a charge of −1, it has 1 Ga at 2.23 Å, 1 P at 2.26 Å and 2 In at 2.79 Å, and one P atom has moved 1.2 Å away from it. At a charge of 0, with one unpaired electron and 58% of the atoms' spin on one P, it has 1 P at 2.15 Å and 1 Ga at 2.26 Å, and one P atom has moved 1.0 Å away from it. At a charge of +1, it has 2 P at 2.20 to 2.27 Å and 1 Ga at 2.25 Å, and one Ga atom has moved 0.9 Å away from it.", "The level (0/−1) lies so near the conduction-band bottom that the charge −1 may not be stable.", "The remaining notes are on the crystal's structure and ground state.", "At its size, the gap in r²SCAN+rVV10 is typically 20 to 40% too narrow, by our tests, and can be under half the real one."]}, "run_times": {"this_property": ["Our DFT code, r²SCAN single point, 2 runs (16 atoms): 5 s (3×3×3 k-mesh) and 8 s (5×5×5 k-mesh) on 4 vCPUs (AMD EPYC).", "Our DFT code, r²SCAN single point with band energies, 3 runs (16 atoms): from 6 s (3×3×3 k-mesh, bands at 2 k-points) to 12 s (3×3×3 k-mesh, bands at 22 k-points) on 4 vCPUs (AMD EPYC), summing to 28 s.", "Our DFT code, HSE06 single point (16 atoms, 4×4×4 k-mesh): 46 s on 16 vCPUs (AMD EPYC).", "Our DFT code, r²SCAN DFPT Γ-point phonons, permittivity and Born charges with their ground state (16 atoms, 4×4×4 k-mesh, 6×6×6 k-mesh for the density and further k-points of its own for the field's response): 83 s on 16 vCPUs (AMD EPYC).", "pydefect, finite-size charge corrections, 27 runs: 2 to 3 s each on 4 vCPUs, summing to 61 s.", "Its runs, timed or not, include those on the perfect crystal, and the semilocal search for the defect's structures."]}}